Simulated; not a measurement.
{"formula": "SrLa2O4", "space_group": "Fd-3m", "property": "point defect", "of": {"defect": "F on O's site"}, "method": {"name": "r²SCAN supercell at one k-point, searched from several starting structures in PBEsol, corrected for its size, and set against HSE06's band edges", "program": "VASP 6.6.1, with our DFT code for the band edges and the permittivity, and pydefect 0.10.1 for the correction"}, "notes": ["Charges from +1 to −1 were calculated, in a supercell of 56 atoms whose images lie 10.3 Å apart. There, at one mean-value k-point, away from Γ, VASP relaxed twelve defect structures with PBEsol, and then, with r²SCAN, the best at each charge that the defect held. A relaxation stops, often at its first step in the second functional, once it is predicted to gain under 4 meV more in the first or 8 meV in the second, and that gain is counted. One that runs out of steps may have up to 50 meV left. The size correction (after Kumagai and Oba) uses a static permittivity of 16.8.", "The remaining notes are on the crystal's structure and ground state.", "The gap in r²SCAN is typically 20 to 30% too narrow, by our tests."], "caution": "Some of these results are doubtful; see the notes after them.", "values": {"host_band_gap_eV": 5.14, "stable_charges": [1, -1], "further_charges_may_be_stable": true, "transition_levels": [{"charges": "+1/-1", "above_valence_band_eV": 4.87, "below_conduction_band_eV": 0.28}], "formation_energy_with_fermi_level_at_valence_band_top_eV": {"+1": -3.82, "-1": 5.92}, "formation_energy_with_fermi_level_in_mid_gap_eV": -1.25, "growth_for_these_energies": {"favours_the_defect": "most", "chemical_potentials_from_elements_at_0_K_eV": {"F": -6.36, "O": -5.95}, "in_equilibrium_with": ["the phases into which the crystal would decompose, in its place", "elemental Sr", "solid SrO from the Materials Project", "solid SrF₂ from the Materials Project"]}}, "structure": {"origin_choice": 2, "cell": {"a": 10.321}, "sites": [["Sr", "8a", 0.125, 0.125, 0.125], ["La", "16d", 0.5, 0.5, 0.5], ["O", "32e", 0.264, 0.264, 0.264]], "relaxed_in": "r²SCAN", "starting_structure": "a calculated one from the Materials Project"}, "ground_state": {"method": "r²SCAN", "program": "our DFT code", "energy_above_hull_meV_per_atom": 72, "magnetic_order": "none"}, "notes_on_the_results": {"notes": ["Aligned by the mean electrostatic potential, HSE06's valence-band top lies 0.67 eV below r²SCAN's, and its conduction-band bottom 0.19 eV above r²SCAN's, whose gap is 4.28 eV with the supercell's settings. Unless it is said below, a deep level stays put while those edges move, so its depth changes by that edge's shift.", "The level (+1/−1) is where those two charges cross, but the charge 0 may be stable between them, since the search for a trapped electron found only one that has at most a quarter of its orbital on any one atom, and whose depth this method can't give. Such a carrier can still be a small polaron that one atom shares with its neighbours. By r²SCAN or r²SCAN+rVV10, with the self-interaction taken out, most that we examined had over two thirds of their orbital on seven atoms. The charge of −1 may not be stable at all, since the state at a charge of 0 may lie lower.", "At a charge of +1, it has 1 Sr at 2.50 Å and 3 La at 2.64 Å, where O had 3 La at 2.44 Å and 1 Sr at 2.48 Å. At a charge of −1, it has 2 Sr at 2.48 Å, 2 La at 2.57 Å and 2 O at 2.71 Å, where O had 3 La at 2.44 Å and 1 Sr at 2.48 Å (of which 1 La is now 4.33 Å away), and lies 1.7 Å off the site.", "These energies put the crystal 72 meV per atom above its competing phases of other formulas, so it is taken as level with them, which narrows the chemical potentials' range or fixes them.", "Much of the conduction-band bottom lies on La, whose 4f levels r²SCAN misplaces, so the defect's levels are less sure than usual.", "These further numbers aren't settled. A state at a charge of 0 isn't counted, since a carrier might trap itself more deeply. If it is counted, then by r²SCAN's own states, at +1, 0 and −1, the metastable (+1/0) lies 0.26 eV below the conduction-band bottom. At a charge of 0 the search for a trapped electron found one that is bound by 0.40 eV, but only 24% of it lies on its leading atom. The distortion that traps the electron costs 1.20 eV, so that its light would peak at 3.54 eV.", "F₂ and O₂ are taken as no richer than at 1000 K and 1 bar, and all else is at 0 K. With the Fermi level less than 3.82 eV above the valence-band top its energy is below zero, so it would form until it had pushed the Fermi level back. No growth is in equilibrium with so unstable a crystal. Its own atoms' chemical potentials are on average 0.07 eV higher than those that are used, and one element's may be many times that, which would shift the formation energies, but not the levels.", "Only the nearest neighbours are listed, so longer bonds may be left out. HSE06 often makes so wide a gap too narrow, by a few tenths of an eV or, in the widest, by over 2 eV, so levels may lie further from one edge or both than is given, and one just inside the true gap may be missed. The edges' error also passes into the formation energies of charged states, and of those with a shallow or localised carrier.", "The remaining notes are on the crystal's structure and ground state.", "Another structure of this formula, one from the Materials Project in space group Pnma, lies 30 meV per atom below the crystal."], "on_the_method": {"known_error": "Twenty donors' levels were 0.15 eV from measured ones on average, but the seven deeper than 0.1 eV were 0.4 off and the worst 1.4; formation energies were 0.5 eV off for Schottky and Frenkel pairs, nearly all in halides, and a like calculation of neutral oxygen vacancies was 0.8 eV off."}}, "run_times": {"this_property": ["Our DFT code, r²SCAN single point (14 atoms, 4×4×4 k-mesh): 8 s on 4 vCPUs (AMD EPYC).", "Our DFT code, HSE06 single point with band energies (14 atoms, 3×3×3 k-mesh, bands at 2 k-points): 36 s on 16 vCPUs (AMD EPYC).", "Our DFT code, r²SCAN single point with band energies (14 atoms, 4×4×4 k-mesh, bands at 4 k-points): 10 s on 4 vCPUs (AMD EPYC).", "Our DFT code, r²SCAN DFPT Γ-point phonons, permittivity and Born charges with their ground state (14 atoms, 4×4×4 k-mesh, further k-points of its own for the field's response): 31 s on 16 vCPUs (AMD EPYC).", "pydefect, finite-size charge corrections, 14 runs: 1 to 3 s each on 4 vCPUs (AMD EPYC), summing to 33 s.", "Its runs, timed or not, include those on the perfect crystal, and any on an element, but not those behind its hull of competing phases."]}}